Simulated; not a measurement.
{"material": "amorphous Zn₆₆Si₂₆W₈ oxide", "nominal_atomic_percent": {"O": 58.68, "Si": 10.74, "W": 3.31, "Zn": 27.27}, "how_its_cells_were_made": "The learned potential PET-MAD-S 1.6 cooled 6 melts of about 100 atoms (starting temperature 3100 to 4100 K) at 68 to 90 K/ps, with its pressure corrected to DFT's, to 45% of their starting temperature, and then to 300 K in a few ps. VASP, in r²SCAN+rVV10 without spin, then relaxed each glass's atoms and volume at 0 K. Springs kept the hot anions from pairing. So fast a quench leaves more disorder than a real glass has, and the composition may really crystallise or unmix.", "cell": "Number 5 of 6. One cell's values scatter about the glass's.", "atoms_in_the_cell": {"O": 58, "Si": 11, "W": 3, "Zn": 27}, "structure": {"method": "A learned potential's quench, last relaxed in r²SCAN+rVV10 by our DFT code.", "cubic_cell_side_angstrom": 10.725, "positions_angstrom": {"O": [[6.83, 3.16, 4.99], [9.68, 3.15, 5.17], [5.5, 1.11, 3.86], [7.48, 4.17, 8.64], [10.62, 3.78, 8.02], [10.21, 10.12, 1.92], [1.91, 1.95, 1.45], [5.53, 3.47, 2.66], [5.03, 4.77, 6.74], [3.98, 7.85, 4.44], [4.68, 10.02, 6.58], [10.61, 8.1, 0.27], [4.95, 8.15, 1.97], [2.86, 6.95, 10.24], [8.62, 7.33, 9.49], [1.99, 9.03, 1.75], [1.08, 10.48, 10.68], [9.16, 8.1, 4.23], [4.81, 3.57, 10.39], [9.98, 2.38, 1.52], [10.58, 10.22, 4.97], [2.95, 10.28, 8.82], [1.13, 4.45, 10.24], [2.56, 4.48, 8.1], [9.73, 5.8, 0.75], [2.36, 10.43, 3.9], [1.05, 7.94, 5.23], [7.51, 3.43, 0.38], [1.23, 1.52, 8.85], [9.51, 8.46, 6.68], [0.82, 4.1, 2.53], [4.1, 3.14, 4.78], [5.74, 5.92, 9.05], [0.63, 1.7, 3.73], [6.36, 5.75, 0.8], [4.31, 0.64, 0.94], [7.27, 10.45, 0.41], [7.79, 9.91, 8.49], [8.09, 7.94, 1.31], [8.78, 1.31, 9.89], [8.17, 5.59, 5.92], [2.28, 4.92, 5.61], [5.35, 8.85, 9.72], [9.27, 1.5, 7.21], [2.1, 6.5, 2.48], [7.91, 0.23, 3.04], [6.15, 1.01, 9.0], [10.58, 5.69, 4.54], [7.31, 0.23, 5.62], [1.62, 1.1, 6.05], [0.38, 9.69, 8.29], [6.31, 6.71, 3.86], [3.4, 7.26, 7.48], [6.5, 7.52, 6.85], [8.34, 4.69, 3.02], [6.22, 9.23, 4.01], [0.68, 6.31, 8.15], [3.78, 2.28, 7.29]], "Si": [[5.55, 2.73, 4.11], [1.14, 0.47, 4.63], [0.66, 2.51, 2.34], [5.31, 7.94, 3.54], [0.58, 9.38, 1.01], [9.16, 7.26, 0.3], [6.72, 0.05, 4.11], [7.51, 0.34, 9.66], [0.99, 4.8, 8.64], [10.3, 8.63, 5.27], [1.38, 10.65, 9.11]], "W": [[9.13, 4.74, 4.66], [3.6, 3.84, 6.46], [6.34, 4.5, 10.21]], "Zn": [[6.27, 10.7, 7.26], [9.41, 10.34, 7.45], [3.49, 8.4, 9.08], [6.77, 5.51, 7.32], [8.17, 1.97, 5.73], [3.27, 0.43, 6.86], [0.38, 2.15, 7.09], [4.69, 0.04, 9.9], [3.31, 7.42, 1.24], [6.34, 8.71, 0.7], [7.63, 7.54, 5.32], [3.79, 5.88, 8.94], [1.51, 2.55, 10.41], [6.86, 8.04, 8.7], [8.89, 2.85, 8.69], [10.23, 7.82, 8.42], [1.71, 5.22, 3.83], [8.71, 9.17, 2.7], [1.0, 5.64, 1.09], [2.23, 8.34, 3.68], [9.09, 4.08, 1.27], [4.67, 8.12, 6.33], [2.85, 0.19, 2.05], [1.82, 6.72, 6.54], [6.45, 5.24, 2.64], [8.83, 0.82, 1.28], [4.88, 2.36, 1.23]]}}, "density": {"method": "The volume that VASP's r²SCAN+rVV10 gave after the learned potential's quench.", "known_error": "It was 4% from the measured density (root mean square) in 45 oxide glasses and dense films.", "g_per_cm3": 4.78}, "thermal_conductivity": {"method": "Calculated by the harmonic theory of Allen and Feldman, in r²SCAN+rVV10 without spin, by our plane-wave PAW DFT code. That relaxed the cell's atoms again at its volume, to 0.003 eV/Å, and found its force constants by perturbation theory, at 500 eV and Γ. They were interpolated to 4×4×4 wavevectors, with the long-ranged forces of the Born charges. A mode's diffusivity sums its couplings to the others by the heat flux, and we gave that sum's delta function a Gaussian's standard deviation of 1.1 meV, which is four spacings of the lower half of the modes. The modes have Bose–Einstein statistics, and the structure is frozen at every temperature. Anharmonicity, the long free paths of sound waves, any electrons' heat and a film's interfaces are left out.", "known_error": "It usually reads low, and it failed its check on films. For about 55 bulk oxide glasses at room temperature, it gave a median 0.8 of the measured value, and 0.65 to 1.1 for eight in ten. About a quarter of those were measured as diffusivities, which we multiplied by our own heat capacities. For 19 oxide and nitride films the median was 0.8 too, but that range was 0.5 to 1.6, and it predicted the changes between one laboratory's films no better than assuming none. In–Zn and In–Ga–Zn oxides read 0.45 to 0.75, and no oxide of Hf or Zr could be checked. Other temperatures are nearly unchecked, and the cold values can be much lower still, as Si₃N₄'s was at 100 K.", "at_300_k_w_per_m_k": 0.66, "along_x_y_and_z_at_300_k_w_per_m_k": [0.599, 0.696, 0.686], "by_temperature_w_per_m_k": {"100 K": 0.409, "150 K": 0.516, "200 K": 0.582, "250 K": 0.628, "300 K": 0.66, "400 K": 0.704, "500 K": 0.73, "600 K": 0.746}}, "dielectric_response": {"method": "Perturbation theory in r²SCAN+rVV10 by our DFT code, on a shifted 2×2×2 mesh, with the ions' part from the harmonic modes at Γ. One soft mode can dominate that part in a cell.", "known_error": "These weren't themselves checked against measurements. In 356 oxide cells both constants were a median 2% above those of a method in VASP, whose static constant erred by about 25% against measured oxides. That one was 1.6 to 1.8 times too high for five of nine films with much La or Zr, and only 0.4 to 0.6 of the four highest measured constants, those of Nb₂O₅, SrTa₂O₆, LaLuO₃ and a bismuth borate.", "electronic_dielectric_constant": 3.33, "static_dielectric_constant": 9.17, "mean_born_charges_e": {"O": -1.85, "Si": 3.21, "W": 4.74, "Zn": 2.15}}, "run_times": ["r²SCAN+rVV10 relaxation, perturbation theory with a field and Allen–Feldman sums in our DFT code (99 atoms): 517 s on 16 vCPUs (AMD EPYC)."]}